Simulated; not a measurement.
{"subject": "Diffusion of one B adatom on Hf(0001)", "series": ["Adatoms on Hf(0001), in which the adatom changes", "B adatoms on metals' close-packed faces, in which the substrate's metal changes"], "substrate": "The cell has Hf₆₄ and one adatom, in 12.64 × 12.64 Å at 60°, and is 22.8 Å high. It was cut from the hcp crystal (a = 3.160 Å in PBEsol, and r²SCAN+rVV10's c/a of 1.577), with close-packed rows along x, and its lowest 32 atoms are held. The clean slab was relaxed in each semilocal method, also from one random shake, which found nothing lower by over 0.02 eV. No other reconstruction was tried, whatever the real face does.", "method": {"PBEsol": "Plane-wave PAW in the DFT code, with a cutoff of 420 eV (the middle of a smooth one), 3 × 3 k-points centred on Γ, Gaussian smearing of 0.15 eV extrapolated to zero, and a dipole correction. Sites and saddles were run without spin, unless a test of each found a lower magnetic state. Each site and saddle is converged to 0.03 eV/Å on DFT's own forces, and each saddle's DFT curvature along its path is negative or nearly zero, unless a doubt says otherwise. Forces had an SCF tolerance of 1e-6 eV an atom, which is looser than the default. Each energy had the default, and the program's search for lower electronic states. In a magnetic slab that search keeps the order of the slab's moments.", "r²SCAN+rVV10": "Converged in the same way at its own lattice constant (+0.8%), with a cutoff of 450 eV. Its points began at PBEsol's, and it had no search of its own for other sites or paths.", "RPBE": "Converged in the same way at its own lattice constant (+2.3%), with a cutoff of 420 eV. Its points began at PBEsol's, and it had no search of its own for other sites or paths.", "search": "The learned potential PET-MAD-S v1.6.0, corrected to this case's 14 PBEsol points, proposed the structures. From 6 unlike places it found 2 sites and traced 2 paths between sites. Exchange with the surface's atoms isn't covered. Every energy here is DFT's, but which sites a saddle joins, and the stability of each point in other directions, rest on that corrected potential.", "left_out": "The energies have no zero-point or thermal part, and no spin–orbit coupling. The cell is neutral, and the surface has no defects but those named."}, "known_errors": ["Against 87 measured barriers on flat faces, mostly of metals, r²SCAN+rVV10's median error is 26% (0.08 eV), more often too high than too low, which misses our mark of 20%. Between cases that share an adatom or a substrate and differ by over 0.1 eV, it has the right order in 169 of 186 pairs, with a mean error of 47% of the mean difference. The measurements have errors too, and those of different laboratories sometimes differ severalfold. On the 67 that all three have, the median errors are 25% in r²SCAN+rVV10, 26% in PBEsol and 19% in RPBE.", "Against 26 measured adsorption energies of metal atoms, nearly all on metals, r²SCAN+rVV10's median error is 26% (0.53 eV; always guessing the measured median gives 15%), and it binds too strongly in 21. That misses our mark of 10%.", "A harder search from other starts, begun on another potential, was made for 24 random cases of this sort. It changed none of 31 barriers by over 0.03 eV, and 2 more had a value in only one of the searches. Rearranged structures are only met by chance, and it met one over 0.1 eV below the usual search's lowest in 1 of those cases. In one its lowest site was 1.6 eV (20%) higher.", "In 15 random cases on flat metals, two more layers with a finer k-mesh and more vacuum changed barriers by a mean of 0.01 eV (2% of their mean size) and at most 0.03 eV, and adsorption energies by a mean of 0.04 eV (1% or less of their mean size) and at most 0.14 eV. In 1 case the larger cell gave no barrier. In one more the two cells' lowest sites were unlike structures, 2.8 eV apart.", "In 11 random cases on flat metals, a wider cell changed barriers by a mean of 0.01 eV (3% of their mean size) and at most 0.07 eV, and adsorption energies by a mean of 0.04 eV (1% of their mean size) and at most 0.11 eV. In one more the two cells' lowest sites were unlike structures, 1.1 eV apart."], "meanings": "An adsorption energy is from the clean slab and the free atom, and is negative where the atom binds. A barrier for hopping is the highest saddle on the lowest route that was found from the adatom's lowest site to a copy of it, less that site's energy. A structure counts as rearranged, and not as a site, if an atom of the slab has left its place, or if the adatom lies over 2 Å below where it would touch the slab from above (by covalent radii).", "doubts": ["Some of these results are doubtful; see the notes after them."], "energies_eV": {"barrier for hopping, in the easiest direction": {"PBEsol": 0.52, "r²SCAN+rVV10": 0.601, "RPBE": 0.621}, "adsorption energy": {"PBEsol": -6.078, "r²SCAN+rVV10": -5.77, "RPBE": -5.398}}, "agreement_between_methods": ["The barrier for hopping spans 0.101 eV among these 3 methods, or 17% of their mean size.", "The adsorption energy spans 0.680 eV among these 3 methods, or 12% of their mean size.", "They agree on the sign of each energy that more than one of them gives."], "rates_per_second": {"about": "At 25, 100, 250 and 400 °C, for crossing one copy of that saddle from the site that its barrier counts from, by transition-state theory with no tunnelling or recrossing. Every method takes PBEsol's prefactors, which treat the adatom alone, on a held slab, as a quantum harmonic oscillator. The prefactors haven't been checked against measurements, and an error of 0.1 eV in a barrier changes a rate 49-fold at 25 °C and 5.6-fold at 400 °C.", "hopping, in the easiest direction": {"prefactor": "1.6e13, 1.4e13, 1.4e13, 1.3e13 (from vibrations of 10.2, 16.1 and 16.1 THz at the site, and 12.6 and 16.6 THz across the saddle)", "PBEsol": "2.5e4, 1.4e6, 1.3e8, 1.7e9", "r²SCAN+rVV10": "1.1e3, 1.1e5, 2.2e7, 4.2e8", "RPBE": "4.9e2, 5.9e4, 1.4e7, 3.0e8", "fastest_over_slowest": "51, 23, 9.4, 5.7"}}, "routes_in_PBEsol": {"barrier for hopping, in the easiest direction": "Routes of this height span the whole plane. On the corrected potential one of them has 2 moves, of 1.8 and 1.8 Å, and advances by (1.6, -2.7) Å."}, "sites_and_saddles_in_PBEsol": {"lowest site": {"place": "an hcp hollow (above an atom of the second layer)", "nearest_neighbours_A": "3 Hf at 2.22", "height_over_the_clean_slab's_outermost_atom_A": 1.02, "most_displaced_atom_of_the_slab": "Hf, by 0.20 Å", "adatom's_Hirshfeld_moment_muB": 0.0, "change_in_the_work_function_eV": 0.11, "atoms_around_the_adatom_A": "B 0.00 0.00 0.00; Hf -1.74 -1.00 -0.95; Hf 0.00 2.01 -0.95; Hf 1.74 -1.01 -0.95; Hf 0.00 0.00 -3.21; Hf 0.00 -3.65 -1.02; Hf 3.16 1.82 -1.02; Hf -3.16 1.83 -1.02"}, "saddle of the hop": {"energy_over_the_lowest_site_eV": 0.52, "place": "0.2 Å from a bridge", "nearest_neighbours_A": "2 Hf at 2.21, 1 Hf at 2.43", "height_over_the_clean_slab's_outermost_atom_A": 1.11, "most_displaced_atom_of_the_slab": "Hf, by 0.34 Å", "adatom's_Hirshfeld_moment_muB": 0.0, "change_in_the_work_function_eV": 0.09, "adatom's_rough_share_of_the_motion_along_the_path": 0.67, "atoms_around_the_adatom_A": "B 0.00 0.00 0.00; Hf 1.82 0.24 -1.22; Hf -1.82 0.24 -1.22; Hf 0.00 -2.23 -0.97; Hf 0.00 2.71 -0.96; Hf 0.00 1.05 -3.46; Hf 1.63 -1.69 -3.47; Hf -1.63 -1.69 -3.47"}, "other site 1": {"energy_over_the_lowest_site_eV": 0.408, "place": "an fcc hollow (above no atom of the second layer)", "nearest_neighbours_A": "2 Hf at 2.24, 1 Hf at 2.25", "height_over_the_clean_slab's_outermost_atom_A": 1.23, "most_displaced_atom_of_the_slab": "Hf, by 0.08 Å", "adatom's_Hirshfeld_moment_muB": 0.0, "change_in_the_work_function_eV": 0.14, "atoms_around_the_adatom_A": "B 0.00 0.00 0.00; Hf -1.64 0.95 -1.20; Hf 1.64 0.95 -1.20; Hf 0.00 -1.90 -1.20; Hf 0.00 3.63 -1.16; Hf -3.15 -1.82 -1.16; Hf 3.15 -1.82 -1.16; Hf 0.00 1.85 -3.56; Hf -1.60 -0.93 -3.56; Hf 1.60 -0.93 -3.56"}}, "clean_surface": {"work_function_eV": {"PBEsol": 4.44, "r²SCAN+rVV10": 4.34, "RPBE": 4.19}, "top_layer's_d_band_centre_from_the_Fermi_level_eV": {"PBEsol": {"Hf": 1.63}}, "largest_Hirshfeld_moment_of_an_atom_muB": {"PBEsol": 0.0, "r²SCAN+rVV10": 0.88, "RPBE": 0.59}}, "free_atom": {"moment_muB": {"PBEsol": 1.0, "r²SCAN+rVV10": 1.0, "RPBE": 1.0}}, "notes_on_the_results": {"doubts": ["The clean slab is magnetic in r²SCAN+rVV10 (up to 0.88 μB on an atom) and RPBE (up to 0.59 μB on an atom), but not in PBEsol. That magnetism may be an error of the functional, which its values then carry."]}, "run_times": ["r²SCAN+rVV10 relaxation of a bulk metal in the DFT code (2 atoms): 16 s on 8 vCPUs (AMD EPYC).", "r²SCAN+rVV10 relaxation of a clean slab (64 atoms): 4,021 s on 16 vCPUs (AMD EPYC).", "PBEsol relaxation of a bulk metal in the DFT code (2 atoms): 10 s on 8 vCPUs (AMD EPYC).", "PBEsol relaxation of a clean slab, 2 runs (64 atoms): 178 to 655 s each on 16 vCPUs (AMD EPYC).", "search for sites and paths on the learned potential PET-MAD-S v1.6.0 (65 atoms): 128 s on 8 vCPUs (AMD EPYC).", "PBEsol single points that steer the search in the DFT code, 3 runs (65 atoms): 10 to 21 s each on one H100.", "search for sites and paths on the learned potential PET-MAD-S v1.6.0, corrected to the DFT points so far, 3 runs (65 atoms): 91 to 149 s each on 8 vCPUs (AMD EPYC, Intel Xeon).", "PBEsol points that settle a minimum, and its search for lower states, in the DFT code, 2 runs (65 atoms): 45 s each on one H100.", "PBEsol points that settle a saddle, and its search for lower states, in the DFT code (65 atoms): 80 s on one H100.", "PBEsol single point of a clean slab, with the search for lower states, in the DFT code (64 atoms): 679 s on 16 vCPUs (AMD EPYC).", "PBEsol states of a free atom in the DFT code (1 atoms): 43 s on 8 vCPUs (AMD EPYC).", "PBEsol single points for the adatom's vibrations in the DFT code, 2 runs (65 atoms): 25 to 26 s each on one H100.", "r²SCAN+rVV10 single point of a clean slab, with the search for lower states, in the DFT code (64 atoms): 1,339 s on 16 vCPUs (AMD EPYC).", "r²SCAN+rVV10 states of a free atom in the DFT code (1 atoms): 117 s on 8 vCPUs (AMD EPYC).", "r²SCAN+rVV10 points that settle a minimum, and its search for lower states, in the DFT code (65 atoms): 114 s on one H100.", "r²SCAN+rVV10 points that settle a saddle, and its search for lower states, in the DFT code (65 atoms): 199 s on one H100.", "RPBE relaxation of a bulk metal in the DFT code (2 atoms): 22 s on 8 vCPUs (AMD EPYC).", "RPBE relaxation of a clean slab, 2 runs (64 atoms): 407 to 859 s each on 16 vCPUs (AMD EPYC).", "RPBE single point of a clean slab, with the search for lower states, in the DFT code (64 atoms): 857 s on 16 vCPUs (AMD EPYC).", "RPBE states of a free atom in the DFT code (1 atoms): 189 s on 8 vCPUs (Intel Xeon).", "RPBE points that settle a minimum, and its search for lower states, in the DFT code (65 atoms): 56 s on one H100.", "RPBE points that settle a saddle, and its search for lower states, in the DFT code (65 atoms): 75 s on one H100."]}